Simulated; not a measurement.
{"formula": "Ni5Rh5Pt2", "space_group": "C2/m", "property": "magnetocrystalline anisotropy and orbital moments", "method": {"name": "r²SCAN with spin–orbit coupling, in the projected form, by second variation, summed by tetrahedra, without the spins' canting", "program": "dft", "known_error": "On 20 ferromagnetic metals in our tests, given their measured structures and orders, it had the measured easy direction for 16 and the anisotropy constant within a factor of two for 10, but another order can reverse its sign. r²SCAN has no unique form for spins that can tilt. On 60 random magnets with small cells, in the DFT code but with smearing, older PAW data and coarser k-meshes, the spin–orbit part in its multicollinear form, which we trust less, differed from the projected form's by a median of 21%, and had the other sign for 6."}, "notes": ["The anisotropy field is 2K/M, the magnetic hardness is √(K/μ₀M²), and the bound on the energy product is for a coercivity as large as that field.", "With so heavy an element, second variation can be a third off a self-consistent result.", "The anisotropy is for 0 K, and includes the dipolar energy. We haven't tested the orbital moments against measurements.", "An element's sites are numbered as they come in the structure.", "The remaining notes are on the crystal's structure and ground state.", "The magnetic orders were compared without spin–orbit coupling, which is strong on Rh, and can change which is lowest.", "r²SCAN can give a metal moments that are too large, or that the real one lacks, and can choose the wrong order."], "values": {"anisotropy_constant_MJ_per_m3": 1.46, "anisotropy_energy_meV_per_magnetic_atom": 0.14, "easy_axis": "b", "hard_axis": "[−0.59 0 1]", "direction_is_clear_of_the_k_point_error": true, "anisotropy_field_T": 5.0, "magnetic_hardness_parameter": 1.84, "bound_on_the_energy_product_kJ_per_m3": 108, "spin_magnetisation_T": 0.74, "orbital_moments_μB": {"spins along b": {"Ni1": 0.051, "Ni2": 0.063, "Ni3": 0.06, "Rh1": 0.042, "Rh2": 0.07, "Rh3": 0.065, "Pt": 0.08}, "spins along [0.81 0 1]": {"Ni1": 0.037, "Ni2": 0.057, "Ni3": 0.058, "Rh1": 0.05, "Rh2": 0.054, "Rh3": 0.066, "Pt": 0.091}}}, "structure": {"cell": {"a": 11.265, "b": 3.7, "c": 8.355, "beta": 116.79}, "sites": [["Ni", "2a", 0, 0, 0], ["Ni", "4i", 0.0812, 0, 0.744], ["Ni", "4i", 0.1634, 0, 0.499], ["Rh", "2d", 0, 0.5, 0.5], ["Rh", "4i", 0.2513, 0, 0.2603], ["Rh", "4i", 0.4138, 0, 0.7419], ["Pt", "4i", 0.3387, 0, 0.0045]], "relaxed_in": "r²SCAN", "starting_structure": "a calculated one from the Alexandria database"}, "ground_state": {"method": "r²SCAN", "program": "dft", "energy_above_hull_meV_per_atom": 48, "magnetic_order": "ferromagnetic"}, "notes_on_the_results": {"notes": ["Spin–orbit coupling is added to the collinear state by second variation. In r²SCAN the spin moments within atomic spheres are Ni1 1.00, Ni2 0.97, Ni3 1.00, Rh1 0.93, Rh2 0.93, Rh3 0.89, Pt 0.41 μB. The magnetic atoms are taken to be those of Ni1, Ni2, Ni3, Rh1, Rh2 and Rh3.", "The easiest direction is b. Spins along [0.81 0 1] cost 0.141 meV per magnetic atom more, and along [−0.59 0 1], the hardest, 0.404. The barrier between the first two is K = 1.46 MJ/m³, to within about 0.18 from the k-points and how they are summed.", "In meV per magnetic atom, the energy along [0.81 0 1] less that along b is made of +0.175 from spin–orbit coupling in second variation with smearing, −0.034 from removing the smearing and +0.000 from the dipolar fields between the atoms (without a sample's shape). Half the change in each element's spin–orbit energy is Ni −0.016, Rh +0.279, Pt −0.110. That splits what two elements cause together equally between them, and would add up to the first part if second order were exact.", "Orbital moments are means over a site's atoms, projected on orthogonalised (Löwdin) atomic orbitals, in second variation, and positive where parallel to the atom's spin.", "The dipolar part is summed over the spin density of the run without spin–orbit coupling. It leaves out each atom's field on itself, taking an atom to be all the points that lie nearest to it. With touching spheres as the atoms, it would be +0.001 meV per magnetic atom, in place of +0.000.", "In its projected form, r²SCAN sees the spin density only along the direction that is being tested, so a tilt of the spins away from that direction has no exchange field. Symmetry lets the spins cant when they lie along some of these directions. The projected form leaves out the energy of that canting, which can exceed the whole anisotropy, and reverse its sign.", "The finest k-mesh has 7,776 points. The directions' energies are summed on it by tetrahedra, which have no smearing but converge more slowly with the k-mesh. The density, the spin and orbital moments and the elements' shares have a Gaussian smearing of 0.1 eV. The PAW data and the cutoff, of 627 eV, are the defaults of the DFT code."]}, "run_times": {"this_property": ["r²SCAN single point (12 atoms, 288 k-points, spin-polarised): 55 s on 8 vCPUs (Intel Xeon).", "NumPy and SciPy, dipolar sum over the spin density: 6 s on 8 vCPUs (Intel Xeon).", "r²SCAN single point with force-theorem magnetic anisotropy, continued from the converged state, 2 runs (12 atoms, 288 k-points, spin-polarised): 6.7 min (2,304-point k-mesh for the non-self-consistent bands) and 20 min (7,776-point k-mesh for the non-self-consistent bands) on 8 vCPUs (Intel Xeon).", "Together these used 3.6 vCPU-hours."]}}